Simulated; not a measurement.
{"formula": "DyPdSn", "space_group": "Pnma", "property": "relaxed structure and formation energy", "method": {"name": "r²SCAN", "program": "our DFT code", "known_error": "On compounds of trivalent lanthanides with 4f in the core in our tests, it missed measured volumes by 1.5% and five formation enthalpies by 0.1 eV per atom on average. Its competing phases and elements may have used one too. Put on one zero, their energies agreed within 0.13 meV per atom in nine of ten, but about one magnetic run in fifty ended in another state."}, "notes": ["A learned potential took the relaxation's first steps, and DFT finished it. No distortion of lower symmetry was looked for, except any that an order of spins or orbitals brings, so the crystal may be unstable against one.", "The values with spin–orbit coupling rest on a further run, with no atom moved. All the others leave it out. The coupling's change in the states at the Fermi level is from a coarse mesh of k-points, which in our tests left it up to 0.06 per eV per atom off.", "The hull is built from a list of measured and predicted phases of these elements, in the same method. Most of those were relaxed by a learned potential and then loosely by DFT, which in a few left the potential's cell as it was.", "The states at the Fermi level are averaged over about 0.1 eV.", "A real form can lie above another if it is made at high pressure or temperature. DFT can also misrank two forms, as r²SCAN puts rutile above anatase, and hcp Co above bcc.", "Dy is calculated as trivalent, with its 4f electrons held in the core, so their moment and levels are left out. Its PAW file is pslibrary's, regenerated with an added f projector that was set by agreement with VASP.", "Holding 4f in the core leaves false steps in formation energy from one lanthanide to the next. The energy above the hull mostly cancels these steps. r²SCAN puts grey tin, the reference for Sn, about 0.1 eV per atom too far below white tin, the metal (against the real difference in Mehl et al., arXiv:2010.07168). So a metal's formation energy can be about 0.1 eV too high for each Sn atom, as our fit to measured intermetallics also finds, with a wide scatter. That changes its energy above the hull only where elemental Sn is a competing phase. A frozen 4f shell overstates the lanthanides' contraction. In our r²SCAN tests against measured cells, insulators' volumes were typically 2% too large with Pr or Nd and 1 to 2% too small with Dy to Tm, against 0.5% too large with Y, La or Lu.", "Its values with spin–orbit coupling are our DFT code's without it, plus the changes that VASP finds in r²SCAN, since our DFT code can't add it with our PAW files that hold 4f electrons in the core."], "structure": {"cell": {"a": 7.194, "b": 4.615, "c": 7.912}, "sites": [["Dy", "4c", -0.0095, 0.25, 0.2073], ["Pd", "4c", 0.203, 0.25, 0.5832], ["Sn", "4c", 0.3041, 0.25, 0.9118]], "relaxed_in": "r²SCAN", "before_relaxation": {"source": "a measured one from the Crystallography Open Database", "space_group": "Pnma", "cell": {"a": 7.158, "b": 4.591, "c": 7.9}, "sites": [["Dy", "4c", 0, 0.25, 0.2], ["Pd", "4c", 0.199, 0.25, 0.59], ["Sn", "4c", 0.301, 0.25, 0.91]]}}, "values": {"formation_energy_eV_per_atom": -0.989, "energy_above_hull_meV_per_atom": 8, "band_gap_eV": 0.0, "states_at_fermi_level_per_eV_per_atom": 0.43, "unenhanced_sommerfeld_coefficient_mJ_per_K2_per_mol_of_atoms": 1.02, "density_g_per_cm3": 9.8, "volume_Å3_per_atom": 21.89, "magnetic_order_without_4f_moments": "none", "formation_energy_with_spin_orbit_eV_per_atom": -0.983, "band_gap_with_spin_orbit_eV": 0.0, "states_at_fermi_level_with_spin_orbit_per_eV_per_atom": 0.43, "dimensions_of_bonding": 3, "is_polar": false, "nearest_neighbours_Å": {"Pd–Sn": 2.68, "Dy–Pd": 3.09}, "neighbours": {"Dy": "6 Pd (1 at 3.09, 2 at 3.16 and 3 at 3.34 Å), 6 Sn at 3.18 to 3.30 Å and 2 Dy at 3.66 Å", "Pd": "4 Sn (2 at 2.68, 1 at 2.70 and 1 at 2.87 Å) and 6 Dy (1 at 3.09, 2 at 3.16 and 3 at 3.34 Å)", "Sn": "4 Pd (2 at 2.68, 1 at 2.70 and 1 at 2.87 Å) and 6 Dy at 3.18 to 3.30 Å"}, "shortest_distances_of_other_pairs_Å": {"Sn–Sn": 3.9, "Pd–Pd": 3.95}, "lowest_mixture_of_other_formulas": [{"formula": "DyPd2Sn", "space_group": "P6_3/mmc", "share_of_atoms": 0.533, "formation_energy_eV_per_atom": -0.926, "structure_is_from": "OQMD"}, {"formula": "Dy3PdSn3", "space_group": "C2/m", "share_of_atoms": 0.467, "formation_energy_eV_per_atom": -0.894, "structure_is_from": "Alexandria"}], "energy_above_that_mixture_meV_per_atom": -78}, "measured": ["Measured at an unlisted temperature: a = 7.158 Å, b = 4.591 Å and c = 7.900 Å (Rossi et al., Journal of the Less-Common Metals 107, 99, 1985; COD 1525179). The relaxed volume is 1.2% larger. In the measured cell, the relaxed fractional coordinates put every atom within 0.09 Å of its measured place.", "The measured magnetic order is antiferromagnetic, down to 4.2 K, by magnetic susceptibility (Adroja and Malik, Physical Review B, 1992). The calculation holds the 4f electrons of Dy in the core, and so leaves out their moments.", "The measured Néel temperature is 11.4 K, by magnetic susceptibility (Adroja and Malik, Physical Review B, 1992). The calculation holds the 4f electrons of Dy in the core, and so leaves out their moments.", "A real order can be non-collinear, or repeat over a longer distance than any of the few arrangements that are calculated.", "Measured: volume 21.63 Å³/atom (diffraction)."], "notes_on_the_results": {"notes": ["The formation energy is relative to hcp Dy (taken without spin, though weak 5d moments would lower it by about 20 meV per atom), fcc Pd (ferromagnetic in r²SCAN, unlike the real metal; the moments lower it by about 10 meV per atom) and grey Sn.", "The crystal lies 8 meV per atom above another structure of this formula, one built by analogy with a form of DyPtSn, in space group P-62m. That structure has a formation energy of −0.997 eV per atom and 21.5 Å³ per atom, and is listed with 9 atoms in its primitive cell. On its own mesh of k-points, that structure's gap is zero in r²SCAN.", "The DyPd₂Sn in the mixture lies 15 meV per atom below a measured form, which is in space group Fm-3m (COD 1525417).", "The relaxed crystal is itself among the listed phases, one from the Materials Project, and the Materials Project or the COD lists a sample in its space group.", "No lower state came from starting with parallel or opposed spins."]}, "run_times": {"relaxation_and_ground_state": ["Our DFT code, r²SCAN single point, 7 runs (12 atoms): from 19 s (128 k-points, light settings) to 42 s (128 k-points, spin-polarised, light settings) on 4 vCPUs (AMD EPYC), summing to 3.2 min.", "Our DFT code, r²SCAN single point, 4 runs: from 16 s (12 atoms, 128 k-points, spin-polarised, light settings) to 29 s (24 atoms, 64 k-points, spin-polarised, light settings) on 16 vCPUs (AMD EPYC), summing to 90 s.", "Our DFT code, r²SCAN relaxation (12 atoms, 144 k-points, 5 steps): 15 s on 16 vCPUs (AMD EPYC).", "Our DFT code, r²SCAN single point with band energies (12 atoms, 168 k-points, bands at 174 k-points): 15 s on 16 vCPUs (AMD EPYC)."]}}